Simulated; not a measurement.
{"formula": "Zr3N4", "space_group": "Pnma", "property": "core-level binding energy in X-ray photoemission", "of": {"line": "N 1s"}, "method": {"name": "HSE06 without the valence electrons' spin–orbit coupling, with a core electron taken out of one atom in a supercell of 84 atoms, and the valence electrons relaxed (ΔSCF)", "program": "dft", "known_error": "In our tests without moments, this calculation in HSE06 missed 25 measured lines of B to Ti by 0.45 eV on average, mostly on the low side."}, "notes": ["The hole leaves the supercell charged. The DFT code adds 0.21 eV for its periodic images, with the electrons' permittivity of 9.0 to 10.0 that it gives in r²SCAN.", "Counted from the valence band's top, an energy tells as much of that top as of the atom's charge, and a spectrum that is counted from the Fermi level would lie higher.", "The sites of N are numbered as the structure lists them, and a value without a site is the mean over its atoms.", "The energies are the calculation's own, with no measured line to set their scale. In the supercell, the DFT code's search for a lower state of the electrons was off. Satellites, vibrations and surfaces are left out.", "The remaining notes are on the crystal's structure and ground state.", "The gap in r²SCAN is typically 20 to 30% too narrow, by our tests."], "structure": {"cell": {"a": 9.797, "b": 3.282, "c": 10.817}, "sites": [["Zr", "4c", 0.0691, 0.25, 0.1249], ["Zr", "4c", 0.1069, 0.25, 0.5935], ["Zr", "4c", 0.2308, 0.25, 0.8529], ["N", "4c", 0.006, 0.25, 0.7745], ["N", "4c", 0.2624, 0.25, 0.2151], ["N", "4c", 0.3567, 0.25, 0.4819], ["N", "4c", 0.397, 0.25, 0.9723]], "relaxed_in": "r²SCAN", "starting_structure": "a calculated one from the Materials Project"}, "values": {"binding_energy_from_the_valence_band_top_eV": 394.24, "binding_energy_from_the_valence_band_top_by_site_eV": {"N1": 394.0, "N2": 394.29, "N3": 394.54, "N4": 394.13}, "counted_from": "the valence band's top"}, "ground_state": {"method": "r²SCAN", "program": "dft", "energy_above_hull_meV_per_atom": 0, "magnetic_order": "none"}, "notes_on_the_results": {"notes": ["The same calculation in plain r²SCAN gives a mean of 395.07 eV. Part of that difference is the core's own, and alike in all of the element's crystals."]}, "run_times": {"this_property": ["HSE06 single point (28 atoms, 24 k-points): 39 s on 16 vCPUs (AMD EPYC).", "r²SCAN DFPT permittivity and Born charges with their ground state (28 atoms, 81 k-points, 81-point k-mesh for the density and further k-points of its own for the field's response): 56 s on 16 vCPUs (AMD EPYC).", "pydefect, image-charge correction: 1 s on 4 vCPUs (AMD EPYC).", "HSE06 ΔSCF core-level binding energy from a ground state and a spin-polarised core-hole run, 4 runs (84 atoms, 8 k-points): 42 to 47 min each on 32 vCPUs (AMD EPYC), summing to 2.9 h.", "r²SCAN single point (28 atoms, 24 k-points): 8 s on 4 vCPUs (AMD EPYC).", "r²SCAN ΔSCF core-level binding energy from a ground state and a spin-polarised core-hole run, 4 runs (84 atoms, 8 k-points): 92 s to 1.9 min each on 16 vCPUs (AMD EPYC), summing to 6.7 min.", "Together these used 96 vCPU-hours."]}}